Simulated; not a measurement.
{"formula": "CsBr", "space_group": "Pm-3m", "property": "relaxed structure and ground state", "method": {"name": "r²SCAN+D4", "program": "dft", "in_general": "The crystal is relaxed with density functional theory in a plane-wave PAW code, using r²SCAN+D4, with spin. That is r²SCAN, a meta-GGA functional, with the D4 correction for dispersion forces. DFT starts from a learned potential's guess (PET-MAD or PET-OMat) where that lies near the starting structure, and from the starting structure too where the guess goes far. A few collinear magnetic orders are tried wherever a moment survives, and the relaxation keeps the starting symmetry unless such an order lowers it. All this is at 0 K, for perfectly ordered crystals, without zero-point energy, spin–orbit coupling or a Hubbard U. D4 adds an attraction between pairs of atoms, whose strength goes by their elements, their numbers of neighbours and their estimated charges, and a term for triples. For many elements the pairs' strength can change abruptly with the number of neighbours, which put steps of up to 40 meV per atom in the energies of their measured crystals as we scaled the cells. Such steps turned up with Be, Na, Mg, K, Ca, Cr, Mn, Fe, Co, Ni, Rb, Sr, Tc, Ru, Pd, In, Sn, Cs, Ba, Eu, Re, Os, Tl and Pb, though seldom with some of them. Smaller ones, of up to about 7 meV per atom, also turned up with some of the other elements, most often Mo and W."}, "notes": ["The dispersion term of r²SCAN+D4 can change abruptly with an atom's number of neighbours. As we scaled measured crystals' cells, this put steps of up to 5 meV per atom in the energies of some with Cs. We didn't check this crystal or its elements' references for such a step. One could make its cell and energy wrong."], "structure": {"cell": {"a": 4.303}, "sites": [["Cs", "1a", 0, 0, 0], ["Br", "1b", 0.5, 0.5, 0.5]], "relaxed_in": "r²SCAN+D4", "starting_structure": "a measured one from the Crystallography Open Database", "before_relaxation": {"space_group": "Pm-3m", "cell": {"a": 4.286}, "sites": [["Cs", "1a", 0, 0, 0], ["Br", "1b", 0.5, 0.5, 0.5]]}}, "values": {"volume_Å3_per_atom": 39.83, "density_g_per_cm3": 4.44, "formation_energy_eV_per_atom": -2.028, "band_gap_eV": 5.25, "least_direct_gap_eV": 5.25, "magnetic_order": "none"}, "measured": ["Measured at an unlisted temperature: a = 4.286 Å (Wyckoff, Crystal Structures, volume 1, 1963; COD 9008788). That cell is probably in the old kX units, and so may be 0.2% too short. The relaxed volume is 1.2% larger."], "notes_on_the_results": {"notes": ["Relaxed CsBr: space group Pm-3m, 2 atoms in the primitive cell, 39.83 Å³ per atom, 4.44 g/cm³", "Neighbours: Cs has 8 Br at 3.73 Å [CsBr₈ cube]. Br has 8 Cs at 3.73 Å.", "Formation energy: −2.028 eV per atom, from bcc Cs (space group Im-3m) and solid Br₂ (space group Cmce).", "Magnetism: no moments survive from a start with parallel spins.", "Band gap (r²SCAN+D4): 5.25 eV, direct, at Γ."]}, "run_times": {"this_calculation": ["The learned potential PET-MAD, first guess at the structure, which DFT may not use (2 atoms): 14 s on 4 vCPUs (Intel Xeon).", "r²SCAN+D4 single point (2 atoms, 108 k-points, spin-polarised): 2 s on 4 vCPUs (Intel Xeon).", "r²SCAN+D4 relaxation, 2 runs (2 atoms): 2 s (108 k-points, 4 steps) and 2 s (500 k-points, 2 steps) on 4 vCPUs (Intel Xeon).", "r²SCAN+D4 single point with band energies, 2 runs (2 atoms, 108 k-points): 1 s (bands at 48 k-points) and 1 s (bands at 12 k-points) on 4 vCPUs (Intel Xeon).", "Together these used 88 vCPU-seconds."]}}